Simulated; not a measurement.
{"formula": "Zr5PdZn4", "space_group": "P4/mmm", "property": "optical response and colour of a metal", "method": {"name": "r²SCAN", "program": "dft", "known_error": "In our tests on 21 metals, its reflectance near 633 nm missed the measured one by 4 percentage points in the median, but by 19 to 28 in copper, TiN and AuAl₂, and in an earlier test by 38 in VN."}, "notes": ["The spectrum is that of independent particles, without local fields or spin–orbit coupling. The free electrons' damping isn't calculated, but taken as 0.1 eV. The transitions between bands are smeared by 0.1 eV, and their lifetimes, which would smooth peaks and dips, are left out.", "A reflectance is a flat surface's at normal incidence, and the colour is that of its mirror reflection in daylight. They and ε are means over polarisations. The film is free-standing and has that mean ε, and the sunlight is AM1.5G. The sphere is far smaller than the wavelength, and a value for a range is a mean over photon energy.", "These are the figures of the magnetic order that is given, and can change much with that order. The plasma energy and colour can be far off if the moments are false.", "The lowest plasmon is taken as the first energy at which ε₁ rises through zero with an ε₂ under 2, or under 5 if that zero is sharp. The strongest peak of energy loss can lie far higher. Over 8 eV ε₁ often grazes zero, so the plasmon can be many eV wide, and another zero could have counted. Its energy hasn't been tested against measurement."], "caution": "The crystal's structure or ground state is in some doubt; see the notes after the results.", "values": {"unscreened_plasma_energy_of_free_electrons_eV": 2.52, "least_unscreened_plasma_energy_over_polarisations_eV": 1.68, "polarisation_of_plasmon_and_onset": "across c", "lowest_plasmon_eV": 15.01, "interband_onset_eV": null, "reflectance_percent": {"450 nm": 51, "550 nm": 57, "633 nm": 56, "650 nm": 55}, "permittivity_at_633_nm": {"ε1": 1.8, "ε2": 24}, "interband_ε2": {"0.5 eV": 49, "0.75 eV": 52, "1 eV": 39, "1.25 eV": 31, "1.5 eV": 26, "2 eV": 24, "3 eV": 13, "5 eV": 7.9}, "colour_CIELAB": {"L*": 80, "a*": -3, "b*": 5, "C*": 5}, "sunlight_absorbed_by_an_opaque_piece_percent": 43, "daylight_through_a_10_nm_film_percent": 21, "width_of_hyperbolic_range_eV": 0.0, "absorption_of_a_small_sphere_in_water_um2_per_um3": {"400 to 700 nm": 16, "700 to 1350 nm": 4.9}, "mean_interband_ε2_from_800_to_2500_nm": 39}, "structure": {"cell": {"a": 3.325, "c": 16.648}, "sites": [["Zr", "1a", 0, 0, 0], ["Zr", "2g", 0, 0, 0.1994], ["Zr", "2g", 0, 0, 0.3992], ["Pd", "1d", 0.5, 0.5, 0.5], ["Zn", "2h", 0.5, 0.5, 0.0997], ["Zn", "2h", 0.5, 0.5, 0.2989]], "relaxed_in": "r²SCAN", "starting_structure": "a calculated one from the Alexandria database"}, "ground_state": {"method": "r²SCAN", "program": "dft", "energy_above_hull_meV_per_atom": 27, "magnetic_order": "ferromagnetic", "kind_of_order_is_decided_in_this_method": false}, "notes_on_the_results": {"notes": ["The free electrons' plasma energy is 2.52 eV (2.9 across c and 1.7 along c). The plasmon is given for light polarised across c, where the crystal conducts best. That polarisation's ε₁ first rises through zero at 0.51 eV, but with an ε₂ of 49 that is too damped to count as a plasmon. The lowest zero that is sharp, or has little loss, is the plasmon at 15.01 eV.", "Up to 8 eV, the mean ε₂ of the transitions between bands has a local peak of 8.3 at 7.6 eV. For light polarised across c, the ε₂ of the transitions between bands is already over 1 at 0.3 eV, the lowest energy that is looked at, so no onset is given. A clear window, in which it stays under 1 just above the plasmon, is looked for only where the plasmon lies under 5 eV.", "At 633 nm, by axis, ε is 3.7 + 25i across c and −1.9 + 21i along c.", "The absorption of a small sphere of it in water has no strong, clear peak between 0.5 and 5 eV, but rises to 60 μm² per μm³ by 5 eV. The sphere's plasmon needs ε₁ near −3.5 and a small ε₂.", "From 1.26 eV to 2.12 eV, ε₁ is negative for one polarisation and positive for another, and that is the widest of several such stretches. But to count as hyperbolic it has to be larger in size than ε₂ in both, and no such range is 0.05 eV wide. Within that stretch it comes nearest at 2.02 eV, where ε is 2.5 + 25i across c and −2.0 + 20i along c.", "The remaining notes are on the crystal's structure and ground state.", "The magnetic order is undecided, since the lowest states are too close to rank with confidence. DFT often gives a metal weak moments that the real one lacks, so this one's may not be real."]}, "run_times": {"this_property": ["r²SCAN single point with independent-particle optics (10 atoms, 484 k-points, 242-point k-mesh for the optics, 149 bands, k·p interpolation between the k-points, spin-polarised): 67 s on 16 vCPUs (AMD EPYC)."]}}